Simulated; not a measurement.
{"formula": "SbPoCl", "space_group": "P3m1", "property": "refractive index and optical absorption", "method": {"name": "r²SCAN with spin–orbit coupling, by independent particles, with the shift that would give HSE06's gap without the coupling, and without excitons, local fields or phonons", "program": "dft"}, "notes": ["Optical spectrum by independent particles, in the DFT code with r²SCAN and spin–orbit coupling, on the structure that r²SCAN+rVV10 relaxed, without excitons, local fields or phonons. Each transition is smeared by 0.1 eV, which limits how well an onset is placed.", "The remaining notes are on the crystal's structure and ground state.", "Nearly all the compounds of Po from which the hull is built are copies of like elements' compounds, so a missing competing phase is likelier than usual.", "The ground state's two gaps alone don't show whether spin–orbit coupling has inverted the bands.", "Without spin–orbit coupling, the gap in r²SCAN+rVV10 of a compound of Pb, Bi or Po can be far wider than the real one, as it is in PbTe and Bi₂Te₃.", "With spin–orbit coupling a gap in r²SCAN+rVV10 is usually too narrow, unless the bands are inverted, so it needn't be nearer the real one than the gap without."], "caution": "Some of these results are doubtful; see the notes after them.", "values": {"refractive_index_at_589_nm": null, "onset_of_direct_absorption_at_1_per_μm_eV": null}, "structure": {"cell": {"a": 4.222, "c": 6.151}, "sites": [["Sb", "1a", 0, 0, 0], ["Po", "1b", "1/3", "2/3", 0.2891], ["Cl", "1c", "2/3", "1/3", 0.7163]], "relaxed_in": "r²SCAN+rVV10", "starting_structure": "a guess, made by putting other elements into another crystal's structure, with its cell estimated from like compounds, by learned potentials and a fit to DFT's volumes"}, "ground_state": {"method": "r²SCAN+rVV10", "program": "dft", "energy_above_hull_meV_per_atom": 0, "magnetic_order": "none"}, "notes_on_the_results": {"notes": ["Since the unshifted direct gap with the coupling is so narrow, none of the figures in these notes is given as a value.", "Every transition is moved up by 0.23 eV, which without the coupling would make the least direct gap 0.90 eV, as in HSE06. The coupling narrows r²SCAN's least direct gap by 0.52 eV, to 0.15 eV, which the shift makes 0.38 eV. It narrows r²SCAN's band gap by 0.52 eV, and the same change turns the 0.90 eV in HSE06 into 0.38 eV.", "Averaged over polarisations, absorption reaches 1 per μm (10⁴ cm⁻¹) at 0.63 eV, which is 0.26 eV above the band gap of 0.38 eV, and 10 per μm at 1.39 eV. At 589 nm (2.10 eV) it is 30 per μm.", "Some polarisation reaches 1 per μm at 0.45 eV, and at 0.99 eV all of them do, a spread of 0.54 eV. By axis, it is first reached at 0.45 eV across c and 0.99 eV along c. In between, the strongest absorption falls back to 1.0 per μm, at 0.58 eV.", "Up to 7 eV, the mean ε₂, smoothed by 0.1 eV, has a peak of 16 at 3.2 eV.", "With the ions held, the mean permittivity is 15.17 in the static limit, for a long-wave index of 3.90 and a birefringence of 0.926. At 589 nm the mean refractive index is 4.07 (4.30 across c and 3.67 along c), with a birefringence of 0.636. That photon's energy lies above the direct gap, so the index there is the real part of a complex one, and can change fast with the wavelength. The mean index doesn't rise from 656 nm to 486, where it is 4.13 and 3.92, so it has no Abbe number.", "Sunlight (AM1.5G) offers 67.2 mA/cm² above the band gap of 0.38 eV, of which a film 500 nm thick on a mirror, with no reflection at its front, absorbs 62.8. With only the radiative loss of a perfect absorber with that gap, the film's efficiency would be 7.9%.", "Without the coupling, by the same functional and shift, absorption would reach 1 per μm at 1.41 eV, which is 0.51 eV above its band gap of 0.90 eV; the spread between polarisations would be 0.43 eV; at 589 nm the absorption would be 15 per μm and the index 4.46; the film's efficiency would be 20.7%.", "Local fields would lower the index and the absorption most for light polarised perpendicular to its layers. The shift exceeds the unshifted direct gap with the coupling, so the strength of the absorption near the edge is uncertain. The coupling could be strong enough here to have inverted the bands, which this crystal's symmetry wouldn't show. If it has, this isn't an ordinary insulator's spectrum. With the coupling the unshifted direct gap is under 0.15 eV. In this sum one k-point at so narrow a gap stands for its whole cell of the mesh, or is missed, so the absorption near the edge and the permittivity can be out several times over."], "on_the_method": {"known_error": "Our tests don't cover a spectrum that fails its checks."}}, "run_times": {"this_property": ["r²SCAN single point, 2 runs (3 atoms): 4 s (144 k-points) and 10 s (450 k-points) on 4 vCPUs (Intel Xeon).", "r²SCAN single point with band energies, 2 runs (3 atoms, 288 k-points): 7 s (bands at 15 k-points) and 27 s (bands at 192 k-points) on 4 vCPUs (Intel Xeon).", "HSE06 single point with band energies (3 atoms, 240 k-points, bands at 2 k-points): 21 s on 16 vCPUs (AMD EPYC).", "r²SCAN+SOC single point with band energies (3 atoms, 240 k-points, with a search for the band edges over many further k-points): 57 s on 4 vCPUs (Intel Xeon).", "r²SCAN+SOC ground state and band symmetries (3 atoms, 144 k-points): 13 s on 16 vCPUs (Intel Xeon).", "r²SCAN+SOC single point with independent-particle optics (3 atoms, 450 k-points, 28,800-point k-mesh for the optics, 36 empty bands): 15 min on 16 vCPUs (Intel Xeon).", "r²SCAN single point with independent-particle optics (3 atoms, 450 k-points, 28,800-point k-mesh for the optics, 18 empty bands): 3.0 min on 16 vCPUs (Intel Xeon).", "r²SCAN single point with independent-particle optics (3 atoms, 450 k-points, 18 empty bands, k·p interpolation between the k-points): 3.0 min on 4 vCPUs (Intel Xeon).", "Together these used 5.3 vCPU-hours."]}}